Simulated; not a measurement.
{"formula": "CaO", "space_group": "Fm-3m", "property": "the electronic permittivity and Born charges in a chosen functional, on the same structure", "method": {"name": "the electrons' response, starting from the crystal as relaxed in r²SCAN", "program": "our DFT code", "settings": {"functional": "hse06"}, "run_in": "HSE06", "as_run": ["Our DFT code calculated the response to a field by perturbation theory in HSE06, on the structure from r²SCAN."], "by_quantity": ["birefringence: HSE06, on the structure from r²SCAN, of the electrons alone, at long wavelengths; in size", "electronic permittivity: HSE06, on the structure from r²SCAN", "refractive index: HSE06, on the structure from r²SCAN, of the electrons alone, at long wavelengths"], "in_general": "Perturbation theory in the chosen functional, with no U, gives the electrons' response to a uniform field, with local fields and exchange and correlation. The structure and magnetic order stay the ground state's, so a difference between functionals is the electrons' alone. Against about 20 crystals' measurements, the mean permittivity in PBEsol was typically 10% high, in r²SCAN 4% high and in HSE06 2% off, more at narrow gaps. Our DFT code, or in a repeat VASP, gives the permittivity and the Born charges, and our own scripts impose the crystal's symmetry and the charges' sum rule, and take square roots for the indices."}, "notes": ["Our DFT code calculated the response to a field by perturbation theory in HSE06, on the structure from r²SCAN."], "values": {"electronic_permittivity_in_HSE06": 3.34, "refractive_index_in_HSE06": 1.828, "birefringence_in_HSE06": 0}, "structure": {"cell": {"a": 4.795}, "sites": [["Ca", "4a", 0, 0, 0], ["O", "4b", 0.5, 0.5, 0.5]], "relaxed_in": "r²SCAN", "starting_structure": "a measured one from the Crystallography Open Database"}, "notes_on_the_results": {"notes": ["Electronic permittivity ε∞, with the ions held: 3.34. Well below the gap and above the vibrations, the mean gives a refractive index of 1.828.", "Born charges in e, as means over directions: Ca +2.30, O −2.30."]}, "run_times": {"this_calculation": ["Our DFT code, HSE06 single point (2 atoms, 5×5×5 k-mesh): 3 s on 16 vCPUs (Intel Xeon).", "Our DFT code, HSE06 DFPT permittivity and Born charges with their ground state (2 atoms, 5×5×5 k-mesh, 6×6×6 k-mesh for the field's response in a reduced basis, 4×4×4 k-mesh for the exact exchange in that response): 13 s on 16 vCPUs (Intel Xeon).", "Together these used 4.3 vCPU-minutes."]}}